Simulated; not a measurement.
{"material": "amorphous SiO₂/largely crystalline HfO₂ with an oxide layer of 50% La and 50% Sr", "family": "dipole layers between amorphous silica and largely crystalline hafnia", "design": {"dopant": "La", "codopant": "Sr", "share": 50}, "added_cations_1e14_per_cm2": {"La": 3.63, "Sr": 3.63}, "method": "Learned potentials made this structure. NEP89 quenched the two films, and PET-MAD relaxed them, and then, with every mass set to 25 u, melted the middle of the stack at 5000 K, held it at 3200 K for 4.5 ps, cooled it to 1400 K in 9 ps and then to 100 K, and relaxed it. r²SCAN at 500 eV (PAW, Γ point, dipole correction) then relaxed it for up to 12 steps, towards 0.12 eV/Å. Atoms tagged 0 stayed where the potentials put them, and those tagged 2 moved as one body. The undoped stacks' and crystalline oxides' values were calculated beforehand in the DFT code, with the same PAW files. A threshold shift is the vacuum step of a blank, which is the same stack with a layer of HfO₂, less this stack's.", "check_against_measurements": "This method missed its check: for six elements, differences between mean shifts were 0.32 V off, where 0.25 was allowed and predicting no change gives 0.44. That supports a large change's direction, and not its size. The other quantities are unchecked. Measured with Sr alone, in other stacks: the most negative of five caps of unknown dose (Kirsch et al., Applied Physics Letters, 2008), whose shifts were 0.25 to 0.6 V in size (Sivasubramani et al., VLSI Symposium 2007).", "limits": "There is no silicon channel, gate metal or fixed charge, and the layer was put at the interface by hand. The potentials have no explicit long-range electrostatics. PET-MAD's energies favour large dipoles more than r²SCAN's do, so it probably exaggerates differences between layers. The slab's free faces can set its gap. The melt's height is fixed by an assumed volume for each oxide, which the added thickness mostly repeats.", "note": "This is one small glass. Its step scatters from glass to glass by 0.6 to 1.2 V, depending on the layer, so only the mean of many is a prediction. A state's shares are as the DFT code divides it among the atoms, and another division would give other shares.", "zero_of_the_shifts": "The blank only adds HfO₂ to HfO₂, which should shift nothing, yet its vacuum step lies 0.26 ± 0.05 V from that of the stack with no layer, for an unknown cause. So the zero of these shifts is unsure by about that much, and those from the blank were mostly more negative than the measured ones.", "threshold_shift_of_all_cells_V": {"mean": -0.976, "standard_error": 0.083, "cells": 127, "mean_from_the_stack_with_no_layer": -0.716}, "r2SCAN": {"vacuum_step_hafnia_less_silica_eV": -1.386, "slab_gap_eV": 4.054, "highest_filled_state_shares": {"O": 0.93, "Si": 0.01, "Hf": 0.03, "Sr": 0.0, "La": 0.03}, "lowest_empty_state_shares": {"O": 0.41, "Si": 0.0, "Hf": 0.58, "Sr": 0.0, "La": 0.0}, "threshold_shift_V": -0.037, "largest_force_left_eV_per_angstrom": 0.101, "dopants": {"La": {"effective_coordination_number": 4.58, "oxygen_bond_angstrom": 2.365, "share_of_its_oxygens_on_Si": 0.65, "share_of_its_oxygens_on_Hf": 0.4}, "Sr": {"effective_coordination_number": 5.46, "oxygen_bond_angstrom": 2.542, "share_of_its_oxygens_on_Si": 0.33, "share_of_its_oxygens_on_Hf": 0.67}}, "Si_O_Si_bridges": 40, "oxygens_on_one_Si": 16, "O_O_bonds": 0}, "structure_from_the_learned_potentials": {"cell_angstrom": [10.5, 10.5, 29.0], "elements": "O O Si O O O O O O Si Si O Si Si Si O O O Si O O O Si O O O Si Si O O Si O O O Si O Si O O Si O O O O O Si O Si O Si Si O O Si Si Si O O O O O Si O O O O Si Si O O O O Hf Hf O Hf O O Hf O Hf O O Hf Hf O Hf O Hf O O O O O O Hf O O O O O Hf O Hf O O Hf Hf O O Hf O O O O O O O O O Hf O O O O Hf O O Hf Hf Hf O O Hf O Hf Hf O O O O O Hf O O Sr O O La O La O La O Sr O O O La O Sr Sr", "tags": "100001000111110101000100000111101001000111011101100111001001000100101010111212121111222121222211111122111121212122212122121122121111222222221122111111111111111111", "positions_angstrom": [[5.246, 4.097, 9.969], [2.27, 1.735, 8.206], [4.449, 5.534, 6.008], [8.019, 7.15, 5.016], [8.524, 3.012, 6.24], [1.92, 8.867, 12.169], [5.318, 6.712, 5.268], [0.569, 9.319, 8.456], [6.514, 10.289, 7.506], [3.055, 0.818, 9.346], [1.749, 7.25, 12.049], [9.46, 9.748, 14.971], [10.314, 6.247, 14.179], [4.916, 0.048, 13.511], [6.81, 8.898, 8.324], [0.211, 7.3, 15.352], [5.598, 1.404, 5.643], [8.345, 8.993, 8.909], [6.651, 0.181, 5.908], [6.735, 7.722, 7.214], [9.37, 0.597, 7.659], [8.493, 1.701, 13.061], [8.494, 4.187, 7.353], [1.124, 5.967, 8.131], [9.398, 8.479, 6.707], [2.342, 7.92, 6.985], [1.857, 1.486, 6.618], [9.585, 3.628, 10.03], [6.742, 2.257, 11.166], [8.712, 6.172, 13.92], [8.188, 1.496, 11.454], [7.057, 4.287, 8.053], [2.268, 0.613, 10.752], [2.818, 5.676, 5.914], [5.484, 4.293, 8.398], [1.25, 0.406, 15.402], [4.62, 2.615, 6.141], [8.17, 0.663, 5.471], [8.886, 5.684, 6.937], [8.761, 3.479, 16.652], [2.799, 6.386, 12.868], [4.511, 3.012, 12.17], [1.88, 10.378, 6.386], [7.002, 8.221, 12.199], [9.424, 2.081, 10.569], [0.686, 5.972, 9.666], [4.791, 5.529, 7.604], [2.042, 10.49, 12.234], [6.051, 8.89, 9.777], [1.972, 9.331, 7.62], [1.638, 6.504, 6.665], [0.528, 4.426, 10.33], [5.336, 1.369, 14.376], [5.179, 2.646, 10.766], [9.27, 1.555, 6.336], [6.573, 7.714, 5.594], [1.838, 6.745, 10.512], [0.367, 1.914, 6.059], [4.869, 4.063, 5.408], [7.905, 10.442, 11.11], [4.868, 2.918, 7.742], [9.285, 6.987, 6.054], [3.149, 9.836, 8.612], [8.417, 4.409, 10.809], [9.59, 3.572, 8.381], [6.321, 9.27, 5.121], [6.598, 9.451, 11.252], [9.541, 9.507, 7.963], [3.276, 0.25, 13.303], [3.066, 2.214, 5.821], [9.814, 6.751, 9.806], [0.346, 6.641, 5.663], [5.101, 4.474, 19.753], [5.766, 5.125, 16.596], [6.41, 7.08, 16.707], [2.987, 0.693, 22.447], [6.09, 8.752, 19.5], [8.237, 9.785, 21.968], [4.481, 10.066, 19.774], [6.486, 7.38, 23.982], [9.982, 1.257, 18.433], [3.106, 4.067, 19.816], [4.875, 6.156, 18.647], [6.504, 1.858, 18.604], [9.987, 5.941, 22.458], [2.983, 4.567, 23.932], [8.24, 3.276, 23.555], [7.975, 0.399, 18.213], [4.738, 8.528, 23.552], [8.604, 8.068, 19.067], [1.238, 7.057, 22.166], [4.736, 1.812, 22.161], [4.738, 7.059, 22.164], [2.985, 9.817, 23.915], [9.808, 5.809, 20.357], [7.95, 9.748, 19.847], [5.567, 5.14, 14.608], [6.609, 5.842, 20.429], [6.388, 0.63, 20.318], [1.394, 2.112, 18.189], [9.986, 7.379, 23.981], [2.987, 5.94, 22.458], [2.976, 0.99, 20.358], [6.909, 7.03, 18.715], [4.874, 0.683, 18.133], [2.767, 3.068, 15.336], [6.486, 5.943, 22.455], [1.754, 2.691, 20.084], [9.991, 2.126, 23.975], [3.207, 8.655, 19.318], [8.237, 8.531, 23.553], [2.719, 8.62, 16.329], [8.242, 4.535, 21.975], [1.241, 1.811, 22.156], [1.233, 9.782, 21.968], [3.73, 5.794, 16.423], [6.489, 9.823, 23.924], [6.67, 3.205, 20.088], [4.742, 9.784, 21.969], [9.992, 4.569, 23.932], [0.733, 9.116, 16.111], [2.987, 2.123, 23.982], [7.486, 5.165, 18.209], [8.408, 2.783, 18.138], [4.733, 4.533, 21.976], [4.736, 3.276, 23.556], [5.305, 9.288, 14.411], [6.488, 4.57, 23.926], [8.594, 4.361, 19.828], [3.289, 7.298, 17.789], [10.038, 0.98, 14.381], [10.199, 2.941, 19.922], [8.236, 7.06, 22.164], [9.989, 0.692, 22.448], [6.487, 2.129, 23.978], [1.237, 8.526, 23.553], [6.487, 0.694, 22.45], [2.99, 7.377, 23.984], [9.986, 9.821, 23.923], [8.238, 1.811, 22.162], [1.597, 6.569, 18.159], [9.795, 0.294, 20.204], [1.24, 3.275, 23.554], [1.237, 4.531, 21.973], [5.289, 3.46, 17.887], [0.564, 8.116, 19.754], [7.353, 3.722, 15.888], [0.633, 4.879, 14.395], [8.474, 6.542, 11.516], [0.243, 6.904, 12.659], [6.45, 3.286, 13.665], [9.569, 2.18, 15.983], [1.539, 4.559, 16.648], [0.187, 9.885, 17.825], [7.553, 8.228, 14.792], [9.805, 4.617, 16.995], [0.757, 0.78, 12.794], [4.448, 1.509, 9.852], [3.385, 1.177, 16.074], [5.459, 10.362, 11.98], [2.425, 3.93, 13.02], [4.131, 7.245, 14.516]]}, "structure_after_r2SCAN": {"cell_angstrom": [10.5, 10.5, 29.0], "elements": "O O Si O O O O O O Si Si O Si Si Si O O O Si O O O Si O O O Si Si O O Si O O O Si O Si O O Si O O O O O Si O Si O Si Si O O Si Si Si O O O O O Si O O O O Si Si O O O O Hf Hf O Hf O O Hf O Hf O O Hf Hf O Hf O Hf O O O O O O Hf O O O O O Hf O Hf O O Hf Hf O O Hf O O O O O O O O O Hf O O O O Hf O O Hf Hf Hf O O Hf O Hf Hf O O O O O Hf O O Sr O O La O La O La O Sr O O O La O Sr Sr", "tags": "100001000111110101000100000111101001000111011101100111001001000100101010111212121111222121222211111122111121212122212122121122121111222222221122111111111111111111", "positions_angstrom": [[5.165, 4.154, 9.954], [2.27, 1.735, 8.206], [4.449, 5.534, 6.008], [8.019, 7.15, 5.016], [8.524, 3.012, 6.24], [1.423, 8.901, 12.206], [5.318, 6.712, 5.268], [0.569, 9.319, 8.456], [6.514, 10.289, 7.506], [2.961, 0.792, 9.364], [1.304, 7.28, 12.067], [9.047, 9.708, 14.686], [9.743, 6.094, 13.98], [4.68, 0.016, 13.426], [6.81, 8.898, 8.324], [-0.601, 7.19, 15.187], [5.598, 1.404, 5.643], [8.34, 9.006, 8.915], [6.651, 0.181, 5.908], [6.735, 7.722, 7.214], [9.37, 0.597, 7.659], [8.265, 1.78, 12.984], [8.494, 4.187, 7.353], [1.124, 5.967, 8.131], [9.398, 8.479, 6.707], [2.342, 7.92, 6.985], [1.857, 1.486, 6.618], [9.513, 3.602, 10.028], [6.554, 2.288, 11.108], [8.169, 5.902, 13.6], [8.002, 1.538, 11.388], [7.057, 4.287, 8.053], [2.096, 0.551, 10.714], [2.818, 5.676, 5.914], [5.484, 4.293, 8.398], [0.809, 0.26, 15.36], [4.62, 2.615, 6.141], [8.17, 0.663, 5.471], [8.886, 5.684, 6.937], [8.117, 3.272, 16.577], [2.307, 6.422, 12.941], [4.269, 3.083, 12.086], [1.88, 10.378, 6.386], [6.836, 8.259, 12.212], [9.283, 2.046, 10.515], [0.537, 5.947, 9.62], [4.791, 5.529, 7.604], [1.744, 10.502, 12.204], [6.015, 8.817, 9.75], [1.972, 9.331, 7.62], [1.638, 6.504, 6.665], [0.447, 4.413, 10.346], [5.064, 1.367, 14.234], [5.002, 2.696, 10.73], [9.27, 1.555, 6.336], [6.573, 7.714, 5.594], [1.533, 6.846, 10.526], [0.367, 1.914, 6.059], [4.869, 4.063, 5.408], [7.704, 10.481, 11.066], [4.868, 2.918, 7.742], [9.285, 6.987, 6.054], [3.149, 9.836, 8.612], [8.309, 4.35, 10.772], [9.59, 3.572, 8.381], [6.321, 9.27, 5.121], [6.434, 9.464, 11.242], [9.541, 9.507, 7.963], [3.018, 0.161, 13.247], [3.066, 2.214, 5.821], [9.593, 6.597, 9.604], [0.346, 6.641, 5.663], [4.317, 4.272, 19.597], [5.103, 4.934, 16.466], [5.698, 6.918, 16.592], [2.195, 0.478, 22.3], [5.326, 8.564, 19.368], [7.444, 9.57, 21.821], [3.712, 9.881, 19.623], [5.693, 7.165, 23.835], [9.265, 1.029, 18.268], [2.316, 3.893, 19.656], [4.127, 5.964, 18.521], [5.768, 1.668, 18.459], [9.194, 5.726, 22.311], [2.19, 4.352, 23.785], [7.448, 3.061, 23.408], [7.225, 0.206, 18.056], [3.946, 8.313, 23.405], [7.844, 7.884, 18.935], [0.446, 6.842, 22.019], [3.943, 1.596, 22.014], [3.945, 6.844, 22.017], [2.192, 9.602, 23.768], [9.035, 5.605, 20.213], [7.186, 9.564, 19.698], [5.043, 5.053, 14.489], [5.83, 5.626, 20.287], [5.623, 0.444, 20.17], [0.624, 1.945, 18.089], [9.193, 7.164, 23.834], [2.194, 5.725, 22.311], [2.204, 0.792, 20.219], [6.152, 6.846, 18.601], [4.149, 0.484, 17.982], [2.181, 2.916, 15.206], [5.694, 5.728, 22.308], [0.964, 2.507, 19.967], [9.198, 1.911, 23.828], [2.458, 8.469, 19.15], [7.444, 8.316, 23.406], [2.127, 8.423, 16.141], [7.449, 4.32, 21.828], [0.448, 1.596, 22.009], [0.44, 9.567, 21.821], [3.084, 5.617, 16.253], [5.697, 9.608, 23.777], [5.888, 3.005, 19.944], [3.95, 9.568, 21.822], [9.199, 4.354, 23.786], [0.151, 8.957, 15.929], [2.194, 1.908, 23.835], [6.743, 4.977, 18.076], [7.702, 2.597, 18.042], [3.94, 4.318, 21.829], [3.944, 3.061, 23.41], [5.031, 9.254, 14.342], [5.695, 4.354, 23.779], [7.826, 4.147, 19.707], [2.599, 7.109, 17.62], [9.704, 0.957, 14.298], [9.418, 2.734, 19.846], [7.443, 6.844, 22.017], [9.196, 0.476, 22.302], [5.694, 1.914, 23.831], [0.445, 8.311, 23.406], [5.694, 0.479, 22.303], [2.197, 7.162, 23.837], [9.194, 9.606, 23.776], [7.446, 1.595, 22.015], [0.887, 6.406, 17.931], [9.038, 0.064, 20.041], [0.447, 3.06, 23.407], [0.445, 4.316, 21.826], [4.546, 3.258, 17.721], [-0.204, 7.879, 19.562], [6.712, 3.504, 15.815], [0.125, 4.777, 14.243], [8.103, 6.532, 11.214], [-0.236, 6.864, 12.544], [6.216, 3.361, 13.531], [8.973, 1.968, 15.97], [0.89, 4.347, 16.518], [-0.534, 9.672, 17.614], [7.217, 8.041, 14.723], [9.125, 4.453, 16.837], [0.528, 0.903, 12.754], [4.317, 1.526, 9.855], [2.962, 1.037, 15.841], [5.219, 10.324, 11.892], [2.106, 3.945, 12.963], [3.763, 7.244, 14.498]]}, "run_times": ["melt and quench of 2 cells with the learned potential PET-MAD, 64 runs (162 atoms): 2,197 to 5,242 s each on 4 vCPUs (AMD EPYC, Intel Xeon).", "r²SCAN relaxation, 128 runs (162 atoms): 117 to 1,333 s each on 16 vCPUs (AMD EPYC, Intel Xeon).", "HSE06 single point, 4 runs (162 atoms): 443 to 691 s each on 16 vCPUs (AMD EPYC)."]}